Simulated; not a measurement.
{"formula": "RhO", "space_group": "P4_2/mmc", "property": "magnetic ground state among collinear orders", "method": {"name": "r²SCAN", "program": "dft", "known_error": "On oxides and halides that come out as metals without a U in our tests, it told rightly whether a magnet has a net moment or is an antiferromagnet in 25 of 44, and gave moments to 32 of 38 that have no magnetic order. Its competing phases and elements may have used any of our builds. Put on one zero, their energies agreed within 0.13 meV per atom in nine of ten, but about one magnetic run in fifty ended in another state."}, "notes": ["The moments are spins alone, and a site's is that within a sphere whose radius is about 0.4 of its atom's shortest bond.", "Without a U, r²SCAN can turn an insulating oxide or halide with moments into a metal.", "r²SCAN can give a metal moments that are too large, or that the real one lacks, and can choose the wrong order."], "caution": "Some of these results are doubtful; see the notes after them.", "structure": {"cell": {"a": 2.79, "c": 5.822}, "sites": [["Rh", "2c", 0, 0.5, 0], ["O", "2e", 0, 0, 0.25]], "relaxed_in": "r²SCAN", "starting_structure": "a calculated one from the Alexandria database"}, "values": {"magnetic_order": "ferromagnetic", "kind_of_order_is_decided_in_this_method": false, "net_moment_μB_per_formula_unit": 0.16, "magnetisation_T": 0.081, "site_moments_μB": {"Rh": 0.12}, "spin_polarisation_at_fermi_level_percent": -6, "list_of_orders": [{"order": "parallel spins", "energy_meV_per_magnetic_atom": 0}, {"order": "no moments", "energy_meV_per_magnetic_atom": 0.2}]}, "ground_state": {"method": "r²SCAN", "program": "dft", "energy_above_hull_meV_per_atom": 71}, "notes_on_the_results": {"notes": ["By their coarse meshes of k-points, the list's energies can be several meV off.", "The polarisation is averaged over about 0.1 eV, and is negative since it favours the minority spin.", "The magnetic order is undecided, since the lowest states are too close to rank with confidence. The values are for one of them.", "This is the lowest state found from five collinear starts. The list's distances and energies, per Rh, are from rougher runs with fewer k-points, on the structure relaxed from parallel spins. With the two compared states relaxed and with the full k-points, the best other state lies 0.7 meV per Rh higher."]}}